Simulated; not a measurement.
{"formula": "Zr3N4", "space_group": "Pnma", "property": "electronic permittivity and Born charges", "method": {"name": "HSE06 perturbation theory, with the ions held, on the structure from r²SCAN", "program": "dft", "known_error": "In our tests of HSE06 on 19 crystals without moments, the electronic permittivity was typically 2% from the measured one, and at worst 35% too low."}, "notes": ["The indices and the reflectance, at normal incidence, hold well below the gap and above the vibrations, and the polarisability is by Clausius and Mossotti's relation. A single permittivity is a mean over directions, and the single index and the reflectance follow from the mean electronic permittivity. The principal indices are listed lowest first, and the birefringence is their spread.", "Tensors have x along a and y in the plane of a and b, and a Born tensor is that of the atom at its site's listed position, with a row for each direction of the field. An element's sites are numbered in the structure's order.", "The structure's stability wasn't tested in HSE06.", "The remaining notes are on the crystal's structure and ground state.", "The gap in r²SCAN is typically 20 to 30% too narrow, by our tests."], "caution": "Some of these results are doubtful; see the notes after them.", "structure": {"cell": {"a": 9.798, "b": 3.282, "c": 10.818}, "sites": [["Zr", "4c", 0.0691, 0.25, 0.1249], ["Zr", "4c", 0.1069, 0.25, 0.5936], ["Zr", "4c", 0.2308, 0.25, 0.8529], ["N", "4c", 0.0059, 0.25, 0.7745], ["N", "4c", 0.2625, 0.25, 0.2151], ["N", "4c", 0.3568, 0.25, 0.4818], ["N", "4c", 0.397, 0.25, 0.9723]], "relaxed_in": "r²SCAN", "starting_structure": "a calculated one from the Materials Project"}, "values": {"electronic_permittivity": 8.72, "refractive_index": 2.95, "principal_refractive_indices": [2.867, 2.993, 3.0], "birefringence": 0.133, "reflectance_below_the_gap": 0.244, "electronic_polarisability_Å3_per_formula_unit": 15.0, "electronic_permittivity_tensor": [[8.22, 0, 0], [0, 9.0, 0], [0, 0, 8.96]], "born_charges_e": [{"site": "Zr1", "mean": 5.49, "tensor": [[5.34, 0, -0.34], [0, 6.43, 0], [0.14, 0, 4.7]]}, {"site": "Zr2", "mean": 5.09, "tensor": [[4.64, 0, 0.17], [0, 4.84, 0], [0.27, 0, 5.8]]}, {"site": "Zr3", "mean": 5.45, "tensor": [[4.97, 0, 0.08], [0, 5.57, 0], [0.59, 0, 5.8]]}, {"site": "N1", "mean": -4.09, "tensor": [[-3.74, 0, 0.67], [0, -4.35, 0], [0.74, 0, -4.18]]}, {"site": "N2", "mean": -4.0, "tensor": [[-3.53, 0, -0.45], [0, -4.28, 0], [-0.56, 0, -4.19]]}, {"site": "N3", "mean": -4.04, "tensor": [[-3.57, 0, -0.53], [0, -4.48, 0], [-0.25, 0, -4.07]]}, {"site": "N4", "mean": -3.9, "tensor": [[-4.11, 0, -0.53], [0, -3.73, 0], [-0.33, 0, -3.85]]}]}, "measured": ["Measured on Zr3N4 (phase not stated): refractive index 3.2."], "ground_state": {"method": "r²SCAN", "program": "dft", "energy_above_hull_meV_per_atom": 0, "magnetic_order": "none"}, "notes_on_the_results": {"notes": ["The field's k-mesh was a little too coarse. So the response is corrected by two thirds of the change that r²SCAN shows from that mesh to a converged one, since HSE06's electronic permittivity changed by about that share in our tests. Uncorrected, its mean is 8.55.", "Where the gap without exact exchange is narrow or closed, as it is here, HSE06's electronic permittivity can be far off."]}, "run_times": {"this_property": ["HSE06 single point (28 atoms, 24 k-points): 60 s on 16 vCPUs (AMD EPYC).", "HSE06 DFPT permittivity and Born charges with their ground state (28 atoms, 24 k-points): 66 min on 16 vCPUs (AMD EPYC).", "r²SCAN DFPT permittivity and Born charges with their ground state, 2 runs (28 atoms): 72 s (24 k-points) and 4.3 min (84 k-points, 576-point k-mesh for the field's response in a reduced basis) on 16 vCPUs (AMD EPYC).", "Together these used 19 vCPU-hours."]}}